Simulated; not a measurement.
{"material": "amorphous Al₀.₆Ca₀.₄O₁.₃ on Ge", "family": "amorphous insulators on silicon, germanium and other cubic channels", "design": {"channel": "Ge", "host": "Al", "guest": "Ca", "share": 0.4, "nitrogen": 0}, "what": "one periodic stack of amorphous Al₀.₆Ca₀.₄O₁.₃ and Ge(001), with two interfaces", "formula": "Al38Ca25Ge88O98", "method": "A stack is periodic, with two abrupt interfaces on Ge(001), and has no native oxide, interlayer, hydrogen or fixed charge. The insulator has just enough extra anions to take the electrons of the faces' cut bonds. The insulator was melted and quenched between the faces by the learned potential PET-MAD, with every mass set to 25 u, under restraints that keep the channel whole, its back bonds free of anions, the anions apart and the film unpolarised. Then r²SCAN relaxed it for up to about eight steps at one k-point, with the channel's inner planes held, and lined up the two sides by the potentials at their atoms. The insulator's edges are medians over 6 cells of the glass alone, which PET-MAD quenched and r²SCAN relaxed. They are from PBE0 with 1/ε∞ of exact exchange, in one snapshot of PET-MAD's zero-point and 300 K vibrations. The channel's edges are HSE06's at r²SCAN's lattice, with the valence edge raised as spin–orbit coupling raises r²SCAN's. The code is our DFT code, but for the channel's lattice and spin–orbit shift and the glass's ε∞, which are VASP's.", "check_against_measurements": {"summary": "This method failed its check, against internal photoemission from one group on 12 channels and photoemission from seven groups on silicon. Between channels, a change in the insulator's conduction edge over the channel's valence edge was 0.68 eV off (root mean square), where 0.5 was allowed and predicting no change gives 0.70. A change of insulator was 0.69 eV off for electrons, against 0.64, and 0.87 for holes, against 0.92. Without silica, both were about twice as far off as predicting no change. Against internal photoemission, the conduction edges of insulators other than silica lay 0.5 eV too low on silicon, on average, and 0.5 eV too high on germanium. Barriers for holes were 0.7 eV too high on average, and Al₂O₃'s and HfO₂'s on silicon 0.9 to 2.3 eV too high. Nine of the alloy channels weren't compared, SiGe among them. The channel's gap, which the barrier for electrons subtracts, is unchecked, as are the density, the permittivity and the bonds.", "properties": {}}, "caveats": ["The potential feels no long-range field, and it sets where the ions near the interface end up, and so the interface's dipole. Melting eight pairs again in r²SCAN moved their mean barriers by up to 0.7 eV, and the standard errors leave that out.", "A stack has a gap if r²SCAN gives it over 0.3 eV at its one k-point. The others are averaged in, and the mean is unsound if they are the majority.", "By our own rule, a cell is partly crystallised if its cations' strongest Bragg peak is over half a perfect crystal's. Glassy ones have 0.15 to 0.4 of it, and some lie between.", "The hybrid's gaps of these glasses can miss those of real films by about 2 eV either way. Silica's is 9.9 eV against a measured 8.9 (Afanas'ev and Stesmans, 2000)."], "against_photoemission": "This very pair wasn't compared. In the check's Al₂O₃ on Ge, the insulator's conduction edge over the channel's valence edge is 0.58 eV above one group's measured value, and the barrier for holes is 0.48 eV above what follows from that group's gap of the insulator. This design may miss by another amount.", "this_stack": {"electron_barrier_ev": 3.213, "hole_barrier_ev": 2.686, "r2scan_gap_at_one_k_point_ev": 0.238}, "mean_of_all_stacks": {"electron_barrier_ev": 3.037, "hole_barrier_ev": 2.862, "percent_with_a_gap": 80.0}, "partly_crystallised": false, "strongest_bragg_peak_of_the_cations": 0.163, "mean_atom_of_the_channel_faces": {"bonds_to_insulator_anions": 1.875, "bonds_to_insulator_cations": 0.0, "bonds_along_the_face": 0.125, "share_with_under_four_bonds": 0.0}, "largest_force_left_ev_angstrom": 0.101, "quench_ps": 13.8, "structure_from_learned_potential": {"lattice_angstrom": [[11.361, 0.0, 0.0], [0.0, 11.361, 0.0], [0.0, 0.0, 34.029]], "sites_fractional": [["Ge", 0.9767, 0.9861, 0.4094], ["Ge", 0.2438, 0.2533, 0.4174], ["Ge", 0.9748, 0.48, 0.4196], ["Ge", 0.295, 0.7793, 0.4222], ["Ge", 0.487, 0.9991, 0.4124], ["Ge", 0.7748, 0.2577, 0.4049], ["Ge", 0.5417, 0.5414, 0.4195], ["Ge", 0.7009, 0.7013, 0.4183], ["Ge", 0.1203, 0.3798, 0.3764], ["Ge", 0.3605, 0.1234, 0.3732], ["Ge", 0.1337, 0.8693, 0.3796], ["Ge", 0.3859, 0.6298, 0.3774], ["Ge", 0.6181, 0.3783, 0.3767], ["Ge", 0.8864, 0.1257, 0.3641], ["Ge", 0.6314, 0.8731, 0.3776], ["Ge", 0.8677, 0.625, 0.3782], ["Ge", 0.0105, 0.2593, 0.3304], ["Ge", 0.2424, 0.9947, 0.3333], ["Ge", 0.0011, 0.7482, 0.337], ["Ge", 0.2527, 0.5035, 0.3367], ["Ge", 0.4951, 0.2495, 0.3351], ["Ge", 0.7482, 0.9968, 0.3326], ["Ge", 0.5031, 0.7545, 0.3339], ["Ge", 0.749, 0.4986, 0.3343], ["Ge", 0.125, 0.125, 0.2921], ["Ge", 0.375, 0.375, 0.2921], ["Ge", 0.125, 0.625, 0.2921], ["Ge", 0.375, 0.875, 0.2921], ["Ge", 0.625, 0.125, 0.2921], ["Ge", 0.875, 0.375, 0.2921], ["Ge", 0.625, 0.625, 0.2921], ["Ge", 0.875, 0.875, 0.2921], ["Ge", 0.0, 0.0, 0.2504], ["Ge", 0.25, 0.25, 0.2504], ["Ge", 0.0, 0.5, 0.2504], ["Ge", 0.25, 0.75, 0.2504], ["Ge", 0.5, 0.0, 0.2504], ["Ge", 0.75, 0.25, 0.2504], ["Ge", 0.5, 0.5, 0.2504], ["Ge", 0.75, 0.75, 0.2504], ["Ge", 0.125, 0.375, 0.2087], ["Ge", 0.375, 0.125, 0.2087], ["Ge", 0.125, 0.875, 0.2087], ["Ge", 0.375, 0.625, 0.2087], ["Ge", 0.625, 0.375, 0.2087], ["Ge", 0.875, 0.125, 0.2087], ["Ge", 0.625, 0.875, 0.2087], ["Ge", 0.875, 0.625, 0.2087], ["Ge", 0.0, 0.25, 0.1669], ["Ge", 0.25, 0.0, 0.1669], ["Ge", 0.0, 0.75, 0.1669], ["Ge", 0.25, 0.5, 0.1669], ["Ge", 0.5, 0.25, 0.1669], ["Ge", 0.75, 0.0, 0.1669], ["Ge", 0.5, 0.75, 0.1669], ["Ge", 0.75, 0.5, 0.1669], ["Ge", 0.125, 0.125, 0.1252], ["Ge", 0.375, 0.375, 0.1252], ["Ge", 0.125, 0.625, 0.1252], ["Ge", 0.375, 0.875, 0.1252], ["Ge", 0.625, 0.125, 0.1252], ["Ge", 0.875, 0.375, 0.1252], ["Ge", 0.625, 0.625, 0.1252], ["Ge", 0.875, 0.875, 0.1252], ["Ge", 0.0015, 0.9991, 0.0838], ["Ge", 0.2549, 0.2533, 0.0819], ["Ge", 0.9957, 0.5054, 0.0823], ["Ge", 0.2527, 0.7536, 0.0825], ["Ge", 0.5008, 0.9987, 0.0808], ["Ge", 0.7519, 0.2523, 0.0825], ["Ge", 0.5029, 0.4955, 0.0827], ["Ge", 0.7551, 0.7487, 0.0805], ["Ge", 0.1334, 0.3923, 0.0436], ["Ge", 0.3843, 0.1322, 0.0378], ["Ge", 0.1325, 0.8878, 0.0408], ["Ge", 0.3831, 0.627, 0.0431], ["Ge", 0.6325, 0.3781, 0.0388], ["Ge", 0.8833, 0.1286, 0.0429], ["Ge", 0.6316, 0.8748, 0.0386], ["Ge", 0.8826, 0.6299, 0.0345], ["Ge", 0.0226, 0.2509, 0.0056], ["Ge", 0.2279, 0.0433, 0.9975], ["Ge", 0.039, 0.7455, 0.9961], ["Ge", 0.2445, 0.5298, 0.9991], ["Ge", 0.5379, 0.2296, 0.9956], ["Ge", 0.7545, 0.0137, 0.9999], ["Ge", 0.5162, 0.7326, 0.9991], ["Ge", 0.7341, 0.5186, 0.9934], ["O", 0.7591, 0.4781, 0.7084], ["O", 0.9345, 0.5792, 0.5767], ["O", 0.9089, 0.015, 0.6197], ["O", 0.8664, 0.368, 0.425], ["Al", 0.5639, 0.616, 0.6331], ["Al", 0.8851, 0.3816, 0.926], ["Ca", 0.1652, 0.9143, 0.8179], ["O", 0.3192, 0.2025, 0.9004], ["Al", 0.1094, 0.4035, 0.7658], ["Ca", 0.3826, 0.9056, 0.5155], ["O", 0.0002, 0.0481, 0.4566], ["Ca", 0.0566, 0.3626, 0.6788], ["O", 0.6478, 0.1187, 0.9822], ["O", 0.7178, 0.8742, 0.8177], ["O", 0.5176, 0.4943, 0.6064], ["Al", 0.0923, 0.8586, 0.5036], ["O", 0.7551, 0.446, 0.7958], ["O", 0.2028, 0.9925, 0.6786], ["Ca", 0.155, 0.3584, 0.9248], ["O", 0.0646, 0.9874, 0.5335], ["O", 0.816, 0.9794, 0.954], ["O", 0.5001, 0.5078, 0.4687], ["Ca", 0.5819, 0.4248, 0.5368], ["Al", 0.5963, 0.8553, 0.852], ["Ca", 0.0122, 0.0089, 0.6784], ["Ca", 0.3513, 0.46, 0.7029], ["O", 0.4744, 0.0883, 0.5228], ["Al", 0.8218, 0.3039, 0.5328], ["O", 0.0739, 0.836, 0.7273], ["O", 0.3884, 0.5647, 0.8205], ["Al", 0.8353, 0.8598, 0.4708], ["O", 0.9434, 0.1984, 0.6853], ["O", 0.2674, 0.7485, 0.8112], ["O", 0.5634, 0.2188, 0.8693], ["O", 0.1611, 0.6558, 0.9798], ["Ca", 0.5818, 0.2673, 0.714], ["O", 0.9822, 0.3406, 0.558], ["O", 0.232, 0.7011, 0.6136], ["O", 0.212, 0.9416, 0.4815], ["O", 0.4254, 0.1519, 0.7363], ["Ca", 0.9854, 0.1343, 0.5677], ["O", 0.7618, 0.1472, 0.4393], ["Al", 0.1943, 0.0816, 0.9053], ["O", 0.3665, 0.8363, 0.718], ["Al", 0.5056, 0.3468, 0.6242], ["O", 0.7708, 0.449, 0.5278], ["O", 0.2296, 0.1695, 0.5347], ["O", 0.4233, 0.3053, 0.6649], ["O", 0.7397, 0.7351, 0.4675], ["O", 0.9887, 0.46, 0.9], ["Ca", 0.4263, 0.0588, 0.8617], ["O", 0.4674, 0.3755, 0.7555], ["Al", 0.7572, 0.4492, 0.6576], ["O", 0.8802, 0.8604, 0.8834], ["O", 0.3088, 0.2313, 0.8117], ["Al", 0.8232, 0.4073, 0.7513], ["O", 0.5912, 0.9653, 0.8862], ["O", 0.5183, 0.981, 0.6604], ["Ca", 0.6742, 0.0708, 0.5459], ["Al", 0.457, 0.2885, 0.9007], ["O", 0.4279, 0.3006, 0.5018], ["O", 0.52, 0.2739, 0.9477], ["O", 0.1409, 0.7393, 0.533], ["O", 0.1762, 0.5474, 0.6868], ["O", 0.9768, 0.3214, 0.9629], ["O", 0.0244, 0.0438, 0.9131], ["Al", 0.7926, 0.9092, 0.6191], ["Al", 0.5211, 0.9049, 0.6153], ["O", 0.5068, 0.744, 0.6125], ["O", 0.6529, 0.3406, 0.6463], ["Al", 0.1552, 0.0798, 0.4968], ["O", 0.4537, 0.4398, 0.8894], ["O", 0.0123, 0.505, 0.4681], ["O", 0.9989, 0.6685, 0.6479], ["O", 0.29, 0.4611, 0.9571], ["Al", 0.8735, 0.6553, 0.6159], ["Al", 0.4001, 0.7324, 0.841], ["O", 0.5914, 0.7133, 0.7548], ["O", 0.2155, 0.4277, 0.8632], ["O", 0.2465, 0.9687, 0.8748], ["Al", 0.1914, 0.2861, 0.8393], ["O", 0.5227, 0.1148, 0.4435], ["Ca", 0.8012, 0.199, 0.6358], ["Al", 0.9468, 0.8829, 0.7552], ["Al", 0.6485, 0.974, 0.69], ["Ca", 0.5612, 0.5244, 0.7882], ["Ca", 0.364, 0.1061, 0.6752], ["O", 0.5547, 0.7062, 0.8582], ["O", 0.0724, 0.3388, 0.8099], ["Ca", 0.0661, 0.8138, 0.59], ["O", 0.6582, 0.9481, 0.5954], ["O", 0.6256, 0.9374, 0.7392], ["O", 0.2392, 0.9844, 0.7644], ["Al", 0.2214, 0.9051, 0.7215], ["O", 0.1791, 0.2026, 0.4612], ["O", 0.9021, 0.015, 0.7348], ["O", 0.3338, 0.6648, 0.8853], ["Al", 0.9352, 0.9192, 0.926], ["Al", 0.2818, 0.6175, 0.7858], ["Ca", 0.7393, 0.2655, 0.831], ["O", 0.8599, 0.7925, 0.595], ["O", 0.143, 0.5535, 0.7786], ["Al", 0.8623, 0.1066, 0.4756], ["Ca", 0.6824, 0.1122, 0.9128], ["O", 0.5264, 0.6346, 0.6828], ["O", 0.8897, 0.404, 0.6362], ["O", 0.4626, 0.2685, 0.5812], ["Al", 0.1436, 0.5965, 0.6396], ["O", 0.3311, 0.3761, 0.43], ["O", 0.4599, 0.88, 0.8252], ["Ca", 0.0384, 0.5159, 0.8434], ["O", 0.2591, 0.7044, 0.4641], ["Al", 0.3616, 0.7515, 0.5894], ["O", 0.3702, 0.6099, 0.7447], ["Al", 0.3547, 0.2664, 0.7636], ["Ca", 0.8873, 0.6045, 0.5118], ["Al", 0.3399, 0.5155, 0.8675], ["O", 0.6223, 0.6243, 0.9781], ["O", 0.7323, 0.5982, 0.6369], ["O", 0.4404, 0.762, 0.9561], ["O", 0.8471, 0.2563, 0.8964], ["O", 0.2239, 0.335, 0.7388], ["Ca", 0.099, 0.355, 0.505], ["O", 0.2525, 0.9983, 0.9493], ["Ca", 0.0434, 0.6384, 0.7225], ["Al", 0.9568, 0.1506, 0.8814], ["O", 0.7905, 0.9848, 0.4973], ["Al", 0.8396, 0.1472, 0.7209], ["O", 0.7406, 0.8674, 0.6665], ["O", 0.9771, 0.4325, 0.7387], ["O", 0.7821, 0.2559, 0.7514], ["Al", 0.5371, 0.1894, 0.4874], ["O", 0.39, 0.9084, 0.5856], ["O", 0.7658, 0.4581, 0.9472], ["O", 0.4115, 0.8803, 0.4383], ["Al", 0.4593, 0.714, 0.7229], ["O", 0.3737, 0.7078, 0.5399], ["O", 0.8583, 0.0853, 0.847], ["O", 0.7964, 0.2012, 0.5716], ["O", 0.9694, 0.8918, 0.8055], ["O", 0.262, 0.4933, 0.506], ["Al", 0.3802, 0.203, 0.5432], ["O", 0.1385, 0.1673, 0.9826], ["O", 0.7129, 0.1154, 0.6902], ["O", 0.9632, 0.7944, 0.4867], ["Al", 0.8579, 0.9291, 0.8391], ["Al", 0.369, 0.4253, 0.4769], ["O", 0.0264, 0.8189, 0.9509], ["O", 0.1072, 0.2005, 0.8741], ["Ca", 0.4339, 0.9706, 0.7647], ["Ca", 0.7231, 0.6848, 0.7015], ["O", 0.1167, 0.4579, 0.6181], ["Al", 0.6928, 0.8291, 0.7684], ["Ca", 0.5246, 0.6135, 0.9165], ["O", 0.6642, 0.2447, 0.5085], ["O", 0.8553, 0.8932, 0.4195], ["Al", 0.9813, 0.443, 0.5949], ["Al", 0.2553, 0.6489, 0.513], ["O", 0.8308, 0.7778, 0.7482], ["Ca", 0.2596, 0.8035, 0.9285], ["O", 0.9223, 0.2181, 0.503]]}, "structure_after_r2scan": {"lattice_angstrom": [[11.361, 0.0, 0.0], [0.0, 11.361, 0.0], [0.0, 0.0, 34.029]], "sites_fractional": [["Ge", 0.9751, 0.9802, 0.4123], ["Ge", 0.2378, 0.246, 0.4182], ["Ge", 0.9696, 0.4729, 0.4228], ["Ge", 0.2919, 0.7748, 0.4246], ["Ge", 0.481, 0.9939, 0.414], ["Ge", 0.7727, 0.253, 0.4074], ["Ge", 0.5367, 0.5345, 0.4209], ["Ge", 0.6933, 0.6946, 0.4193], ["Ge", 0.1163, 0.3764, 0.3771], ["Ge", 0.3581, 0.1203, 0.3734], ["Ge", 0.1326, 0.8668, 0.3807], ["Ge", 0.3833, 0.6272, 0.3783], ["Ge", 0.6166, 0.3738, 0.3776], ["Ge", 0.8863, 0.1214, 0.3664], ["Ge", 0.6283, 0.8699, 0.3786], ["Ge", 0.8651, 0.621, 0.3796], ["Ge", 0.0064, 0.2561, 0.3313], ["Ge", 0.2406, 0.9922, 0.3335], ["Ge", 0.9987, 0.7455, 0.338], ["Ge", 0.2501, 0.5018, 0.3374], ["Ge", 0.4937, 0.2474, 0.3357], ["Ge", 0.747, 0.9949, 0.334], ["Ge", 0.5009, 0.7523, 0.3344], ["Ge", 0.7474, 0.4956, 0.3351], ["Ge", 0.125, 0.125, 0.2921], ["Ge", 0.375, 0.375, 0.2921], ["Ge", 0.125, 0.625, 0.2921], ["Ge", 0.375, 0.875, 0.2921], ["Ge", 0.625, 0.125, 0.2921], ["Ge", 0.875, 0.375, 0.2921], ["Ge", 0.625, 0.625, 0.2921], ["Ge", 0.875, 0.875, 0.2921], ["Ge", 0.0, 0.0, 0.2504], ["Ge", 0.25, 0.25, 0.2504], ["Ge", 0.0, 0.5, 0.2504], ["Ge", 0.25, 0.75, 0.2504], ["Ge", 0.5, 0.0, 0.2504], ["Ge", 0.75, 0.25, 0.2504], ["Ge", 0.5, 0.5, 0.2504], ["Ge", 0.75, 0.75, 0.2504], ["Ge", 0.125, 0.375, 0.2087], ["Ge", 0.375, 0.125, 0.2087], ["Ge", 0.125, 0.875, 0.2087], ["Ge", 0.375, 0.625, 0.2087], ["Ge", 0.625, 0.375, 0.2087], ["Ge", 0.875, 0.125, 0.2087], ["Ge", 0.625, 0.875, 0.2087], ["Ge", 0.875, 0.625, 0.2087], ["Ge", 0.0, 0.25, 0.1669], ["Ge", 0.25, 0.0, 0.1669], ["Ge", 0.0, 0.75, 0.1669], ["Ge", 0.25, 0.5, 0.1669], ["Ge", 0.5, 0.25, 0.1669], ["Ge", 0.75, 0.0, 0.1669], ["Ge", 0.5, 0.75, 0.1669], ["Ge", 0.75, 0.5, 0.1669], ["Ge", 0.125, 0.125, 0.1252], ["Ge", 0.375, 0.375, 0.1252], ["Ge", 0.125, 0.625, 0.1252], ["Ge", 0.375, 0.875, 0.1252], ["Ge", 0.625, 0.125, 0.1252], ["Ge", 0.875, 0.375, 0.1252], ["Ge", 0.625, 0.625, 0.1252], ["Ge", 0.875, 0.875, 0.1252], ["Ge", 0.0002, 0.9994, 0.0848], ["Ge", 0.2542, 0.2523, 0.0829], ["Ge", 0.9942, 0.5055, 0.0835], ["Ge", 0.251, 0.7535, 0.0836], ["Ge", 0.4998, 0.9986, 0.0818], ["Ge", 0.75, 0.2522, 0.0836], ["Ge", 0.5016, 0.4954, 0.0838], ["Ge", 0.7534, 0.7482, 0.0816], ["Ge", 0.1298, 0.3893, 0.0456], ["Ge", 0.3802, 0.1291, 0.0388], ["Ge", 0.1291, 0.8853, 0.0422], ["Ge", 0.3782, 0.6244, 0.0447], ["Ge", 0.6277, 0.3754, 0.0399], ["Ge", 0.879, 0.1266, 0.0442], ["Ge", 0.6273, 0.8719, 0.04], ["Ge", 0.8779, 0.6271, 0.0358], ["Ge", 0.0173, 0.2494, 0.0083], ["Ge", 0.2227, 0.0395, 0.9996], ["Ge", 0.0333, 0.7433, 0.9989], ["Ge", 0.2384, 0.5259, 0.0016], ["Ge", 0.533, 0.2261, 0.9975], ["Ge", 0.7493, 0.0107, 0.0027], ["Ge", 0.5108, 0.7295, 0.0012], ["Ge", 0.7282, 0.5157, 0.9956], ["O", 0.7443, 0.4592, 0.7099], ["O", 0.9264, 0.5647, 0.5792], ["O", 0.8941, 0.9991, 0.6214], ["O", 0.8601, 0.3629, 0.4293], ["Al", 0.5506, 0.5996, 0.6349], ["Al", 0.878, 0.3737, 0.9281], ["Ca", 0.1548, 0.9019, 0.8193], ["O", 0.3099, 0.1945, 0.9031], ["Al", 0.0974, 0.388, 0.7674], ["Ca", 0.3712, 0.8919, 0.5176], ["O", 0.9945, 0.0384, 0.4608], ["Ca", 0.0402, 0.347, 0.6807], ["O", 0.6428, 0.1156, 0.9859], ["O", 0.7055, 0.866, 0.8194], ["O", 0.5045, 0.4776, 0.6082], ["Al", 0.083, 0.8432, 0.5053], ["O", 0.7409, 0.4308, 0.7967], ["O", 0.1884, 0.9766, 0.6808], ["Ca", 0.1476, 0.353, 0.9262], ["O", 0.0561, 0.9696, 0.5359], ["O", 0.8068, 0.9717, 0.9571], ["O", 0.4944, 0.4989, 0.4697], ["Ca", 0.5715, 0.4106, 0.5402], ["Al", 0.5831, 0.8516, 0.8535], ["Ca", 0.9977, 0.9927, 0.6799], ["Ca", 0.3367, 0.442, 0.7045], ["O", 0.4605, 0.0766, 0.5238], ["Al", 0.8107, 0.2894, 0.5354], ["O", 0.0607, 0.8192, 0.73], ["O", 0.382, 0.5548, 0.8228], ["Al", 0.8277, 0.8492, 0.4727], ["O", 0.9298, 0.1827, 0.6874], ["O", 0.2576, 0.735, 0.8128], ["O", 0.552, 0.2139, 0.8704], ["O", 0.1536, 0.6513, 0.984], ["Ca", 0.5654, 0.2488, 0.7142], ["O", 0.9714, 0.3239, 0.5607], ["O", 0.2171, 0.6855, 0.6157], ["O", 0.1999, 0.9265, 0.4822], ["O", 0.4101, 0.1331, 0.7372], ["Ca", 0.9726, 0.1155, 0.5692], ["O", 0.7553, 0.1406, 0.441], ["Al", 0.1847, 0.0742, 0.9069], ["O", 0.3493, 0.8144, 0.7199], ["Al", 0.4896, 0.3299, 0.6257], ["O", 0.7602, 0.435, 0.5318], ["O", 0.2136, 0.1581, 0.534], ["O", 0.4085, 0.2883, 0.6668], ["O", 0.7284, 0.7284, 0.4686], ["O", 0.9805, 0.451, 0.9016], ["Ca", 0.4129, 0.0567, 0.8602], ["O", 0.4536, 0.3548, 0.7571], ["Al", 0.7416, 0.4319, 0.6588], ["O", 0.8647, 0.856, 0.8861], ["O", 0.2981, 0.2147, 0.8139], ["Al", 0.8094, 0.3903, 0.7525], ["O", 0.5769, 0.9639, 0.8869], ["O", 0.505, 0.9645, 0.6626], ["Ca", 0.6607, 0.0558, 0.5478], ["Al", 0.4468, 0.2808, 0.9024], ["O", 0.419, 0.2912, 0.504], ["O", 0.5141, 0.2625, 0.949], ["O", 0.1336, 0.724, 0.534], ["O", 0.1641, 0.5326, 0.6895], ["O", 0.9722, 0.3204, 0.9658], ["O", 0.0148, 0.0365, 0.916], ["Al", 0.7787, 0.8925, 0.6207], ["Al", 0.507, 0.8887, 0.6174], ["O", 0.4918, 0.7284, 0.6154], ["O", 0.6376, 0.3224, 0.6479], ["Al", 0.1388, 0.0655, 0.4958], ["O", 0.4412, 0.4331, 0.8936], ["O", 0.0066, 0.4956, 0.4715], ["O", 0.983, 0.6482, 0.6515], ["O", 0.2812, 0.4557, 0.9599], ["Al", 0.8605, 0.6383, 0.6184], ["Al", 0.3911, 0.7229, 0.8423], ["O", 0.578, 0.7002, 0.7565], ["O", 0.2072, 0.4169, 0.8644], ["O", 0.2363, 0.9596, 0.8769], ["Al", 0.1815, 0.2747, 0.8408], ["O", 0.516, 0.1099, 0.445], ["Ca", 0.788, 0.1825, 0.6376], ["Al", 0.9339, 0.8674, 0.7575], ["Al", 0.6361, 0.9583, 0.6917], ["Ca", 0.5467, 0.5057, 0.7862], ["Ca", 0.3481, 0.0891, 0.6756], ["O", 0.5429, 0.704, 0.8623], ["O", 0.0614, 0.3247, 0.812], ["Ca", 0.0508, 0.7955, 0.5898], ["O", 0.6441, 0.9314, 0.5972], ["O", 0.6136, 0.9241, 0.7412], ["O", 0.227, 0.9683, 0.7658], ["Al", 0.2069, 0.8881, 0.7231], ["O", 0.1701, 0.1902, 0.4607], ["O", 0.8888, 0.9988, 0.737], ["O", 0.3235, 0.6562, 0.8873], ["Al", 0.9245, 0.9127, 0.9281], ["Al", 0.2723, 0.6029, 0.7875], ["Ca", 0.7276, 0.2507, 0.8293], ["O", 0.8457, 0.7749, 0.5972], ["O", 0.1338, 0.5369, 0.7811], ["Al", 0.8515, 0.0956, 0.4777], ["Ca", 0.6687, 0.1086, 0.9143], ["O", 0.5151, 0.6154, 0.6849], ["O", 0.8748, 0.387, 0.6379], ["O", 0.444, 0.2517, 0.5832], ["Al", 0.1301, 0.58, 0.642], ["O", 0.3269, 0.3656, 0.4317], ["O", 0.4468, 0.8716, 0.8266], ["Ca", 0.0263, 0.5, 0.8437], ["O", 0.2604, 0.6934, 0.4656], ["Al", 0.3472, 0.7366, 0.5917], ["O", 0.3637, 0.5888, 0.7473], ["Al", 0.3403, 0.2468, 0.7647], ["Ca", 0.8767, 0.5896, 0.5147], ["Al", 0.3304, 0.5069, 0.8692], ["O", 0.615, 0.6197, 0.9811], ["O", 0.7183, 0.5813, 0.6387], ["O", 0.4317, 0.757, 0.9589], ["O", 0.8391, 0.2459, 0.9003], ["O", 0.2104, 0.3168, 0.741], ["Ca", 0.091, 0.3392, 0.508], ["O", 0.2427, 0.9933, 0.9515], ["Ca", 0.0294, 0.6225, 0.724], ["Al", 0.947, 0.142, 0.8834], ["O", 0.7807, 0.9737, 0.4991], ["Al", 0.8266, 0.1307, 0.7228], ["O", 0.728, 0.8514, 0.6684], ["O", 0.9638, 0.4175, 0.7411], ["O", 0.7711, 0.238, 0.7545], ["Al", 0.5267, 0.1797, 0.4896], ["O", 0.3756, 0.8937, 0.5881], ["O", 0.7607, 0.4518, 0.9504], ["O", 0.406, 0.8777, 0.4409], ["Al", 0.4464, 0.6958, 0.7241], ["O", 0.3646, 0.6941, 0.5423], ["O", 0.8493, 0.0773, 0.8487], ["O", 0.7842, 0.1843, 0.5734], ["O", 0.9577, 0.8796, 0.8078], ["O", 0.2552, 0.481, 0.5074], ["Al", 0.3646, 0.1904, 0.5438], ["O", 0.1326, 0.1633, 0.9867], ["O", 0.7002, 0.0998, 0.6921], ["O", 0.9517, 0.78, 0.49], ["Al", 0.8457, 0.9204, 0.8408], ["Al", 0.3634, 0.4162, 0.4782], ["O", 0.0152, 0.8121, 0.9535], ["O", 0.0983, 0.1919, 0.8768], ["Ca", 0.4207, 0.9519, 0.7645], ["Ca", 0.7121, 0.6685, 0.7034], ["O", 0.1036, 0.4402, 0.6213], ["Al", 0.6799, 0.8156, 0.7702], ["Ca", 0.5137, 0.6077, 0.9186], ["O", 0.6542, 0.2318, 0.5112], ["O", 0.8546, 0.8869, 0.4222], ["Al", 0.9694, 0.4266, 0.5973], ["Al", 0.249, 0.6358, 0.5142], ["O", 0.8178, 0.7621, 0.7512], ["Ca", 0.2539, 0.8015, 0.9283], ["O", 0.912, 0.2056, 0.5053]]}, "definitions": "The barrier for holes is the channel's valence edge less the insulator's, and that for electrons is the insulator's conduction edge less the channel's. By our own rule, the glass's valence edge passes over one filled level for every 20 anions, which in oxides usually puts it 0.2 to 0.7 eV under the highest, and with nitrogen can put it further. Its conduction edge passes over up to as many empty levels that are spread over fewer than ten atoms.", "run_times": ["r²SCAN and HSE06 on the channel's crystal in our DFT code (8 atoms): 44 s on 16 vCPUs (Intel Xeon).", "melt, quench and vibrations of the glass with PET-MAD, 6 runs (115 atoms): 2,714 to 8,484 s each on 4 vCPUs (AMD EPYC).", "r²SCAN relaxation of the glass in our DFT code, 6 runs (115 atoms): 103 to 380 s each on 16 vCPUs (AMD EPYC, Intel Xeon).", "levels of the glass in our DFT code, once with HSE06 and twice with dielectric-dependent PBE0, 6 runs (115 atoms): 197 to 491 s each on 16 vCPUs (AMD EPYC, Intel Xeon).", "melt and quench of the insulator on the channel with PET-MAD, 10 runs (249 atoms): 750 to 1,465 s each on 16 vCPUs (AMD EPYC, Intel Xeon).", "r²SCAN relaxation of the stack in our DFT code, 10 runs (249 atoms): 299 to 628 s each on 16 vCPUs (AMD EPYC, Intel Xeon)."]}